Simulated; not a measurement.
{"formula": "KPuSnCl6", "space_group": "P4_2nm", "property": "electric field gradients and quadrupole couplings", "method": {"name": "r²SCAN+U (U = 1 eV on Pu)", "program": "dft", "known_error": "In our tests on 74 crystals, none a known magnet or with a U, 83 quadrupole couplings lay typically 10% from the measured ones, but small ones can be far off, and in four salts with nearly degenerate d orbitals Fe's Mössbauer splittings were mostly 1.6 to 3 times too large."}, "notes": ["The gradients are for atoms at rest. Vzz is the tensor's principal value of largest size. A coupling is the size of eQVzz/h, for the isotope's tabulated quadrupole moment Q (Stone, IAEA, INDC(NDS)-0833, 2021). A site's number counts its element's sites in the structure's order.", "Spin–orbit coupling is left out, which can move the gradients at and beside Pu and Sn. In our tests it moved some heavy elements' by next to nothing, and Bi's in Bi₂Se₃ by over half.", "The gradients are those of the magnetic state, whose order, uneven filling of the orbitals or slight distortion can give a site a gradient or an asymmetry that the structure's symmetry forbids. Where it makes a site's atoms differ, the largest is given. An NQR line leaves out the hyperfine field of that order, which would split it.", "The remaining notes are on the crystal's structure and ground state.", "With spin–orbit coupling a gap in r²SCAN+U is usually too narrow, so it needn't be nearer the real one than the gap without.", "r²SCAN+U can choose the wrong magnetic order, or give one to a crystal that really has none."], "caution": "Some of these results are doubtful; see the notes after them.", "structure": {"cell": {"a": 6.73, "c": 13.192}, "sites": [["K", "2a", 0, 0, 0], ["Pu", "2a", 0, 0, 0.3343], ["Sn", "2a", 0, 0, 0.6687], ["Cl", "4c", 0.1815, 0.1815, 0.4942], ["Cl", "4c", 0.2009, 0.2009, 0.1855], ["Cl", "4c", 0.21, 0.21, 0.8209]], "relaxed_in": "r²SCAN+U (U = 1 eV on Pu)", "starting_structure": "a calculated one from the Alexandria database"}, "values": {"sites": {"K": {"Vzz_1e21_V_per_m2": 0.64, "asymmetry": 0.31, "isotope": "39K", "quadrupole_coupling_size_MHz": 0.94, "highest_NQR_line_MHz": 0.477}, "Pu": {"Vzz_1e21_V_per_m2": null}, "Sn": {"Vzz_1e21_V_per_m2": -1.67, "asymmetry": 0.15}, "Cl1": {"Vzz_1e21_V_per_m2": -4.83, "asymmetry": 0.96, "Vzz_axis": "at right angles to c", "isotope": "35Cl", "quadrupole_coupling_size_MHz": 9.55, "highest_NQR_line_MHz": 5.45}, "Cl2": {"Vzz_1e21_V_per_m2": 7.86, "asymmetry": 0.54, "Vzz_axis": "at 27° to its shortest bond (to Pu)", "isotope": "35Cl", "quadrupole_coupling_size_MHz": 15.5, "highest_NQR_line_MHz": 8.13}, "Cl3": {"Vzz_1e21_V_per_m2": 7.38, "asymmetry": 0.54, "Vzz_axis": "at 28° to its shortest bond (to Pu)", "isotope": "35Cl", "quadrupole_coupling_size_MHz": 14.6, "highest_NQR_line_MHz": 7.64}}}, "ground_state": {"method": "r²SCAN+U", "program": "dft", "energy_above_hull_meV_per_atom": 53, "magnetic_order": "ferromagnetic", "kind_of_order_is_decided_in_this_method": false}, "notes_on_the_results": {"notes": ["In 10²¹ V/m², Vzz comes out as +7.6 (asymmetry 0.54) at Pu. That isn't given as a value, since the f shell may be partly filled, and this calculation can't be relied on for which of its orbitals are filled.", "By Löwdin's projections, Cl1's p orbital along the axis of Vzz holds 1.89 electrons, and the two across it 1.79 each on average; Cl2's p orbital along the axis of Vzz holds 1.72 electrons, and the two across it 1.88 each on average; Cl3's p orbital along the axis of Vzz holds 1.73 electrons, and the two across it 1.88 each on average. These counts move charge from anions to cations, so they compare only between sites with like neighbours, and to about 0.03 electron. In our tests an imbalance of under 0.2 electron followed the gradient poorly.", "Where the asymmetry is near 1, Vzz's sign and axis say little.", "The remaining notes are on the crystal's structure and ground state.", "The ground state's moments on plutonium are the spins alone, without the orbital moments that spin–orbit coupling brings. The real moments on plutonium, and their order, may be quite different, or they may vanish.", "The magnetic order is undecided, since the lowest states are too close to rank with confidence.", "The electrons with a U may settle in several states, and this is the lowest that a search found in this cell."]}, "run_times": {"this_property": ["r²SCAN+U single point with electric field gradients (18 atoms, 64 k-points, spin-polarised): 77 s on 16 vCPUs (Intel Xeon).", "r²SCAN+U single point (18 atoms, 64 k-points, spin-polarised): 32 s on 16 vCPUs (AMD EPYC).", "Together these used 29 vCPU-minutes."]}}